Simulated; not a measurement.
{"formula": "Na3LiMn2O6", "space_group": "C2/m", "property": "refractive index and optical absorption", "method": {"name": "r²SCAN+U by independent particles, moved to HSE06's gap, without excitons, local fields, phonons or spin–orbit coupling", "program": "dft", "known_error": "We have no test on magnets, and in our tests on 54 other crystals with direct gaps over 1.2 eV, it missed the refractive index measured below the gap by 3% on average."}, "notes": ["In a magnet one shift for all transitions is crude, and those within an ion's own shell, which colour many such crystals, are missing.", "The onsets share the error of HSE06's gap. In our tests on 44 magnetic insulators of 3d metals, HSE06 missed the measured gap, mostly an edge of absorption, by 0.7 eV on average, and was usually too wide.", "Coordinates of k are in the reciprocal axes of the conventional cell.", "The remaining notes are on the crystal's structure and ground state.", "In our tests on oxides, the gap in r²SCAN with a U missed measured ones by 0.5 eV on average, and was about as often too wide as too narrow.", "r²SCAN+U can choose the wrong magnetic order, or give one to a crystal that really has none."], "caution": "The crystal's structure or ground state is in some doubt; see the notes after the results.", "structure": {"cell": {"a": 5.157, "b": 8.952, "c": 5.352, "beta": 106.49}, "sites": [["Na", "2a", 0, 0, 0], ["Na", "4h", 0, 0.1561, 0.5], ["Li", "2d", 0, 0.5, 0.5], ["Mn", "4g", 0, 0.3327, 0], ["O", "4i", 0.3227, 0, 0.7838], ["O", "8j", 0.2504, 0.3132, 0.7961]], "relaxed_in": "r²SCAN+U (U = 1.7 eV on Mn)", "starting_structure": "a calculated one from the Open Quantum Materials Database"}, "values": {"refractive_index_at_long_wavelengths": 2.13, "electronic_permittivity": 4.55, "refractive_index_at_589_nm": 2.24, "refractive_index_at_589_nm_by_polarisation": {"nearly perpendicular to the ab plane": 2.09, "at 3° from a": 2.3, "along b": 2.32}, "birefringence_at_long_wavelengths": 0.185, "birefringence_at_589_nm": 0.231, "abbe_number": 14, "onset_of_direct_absorption_at_1_per_μm_eV": 3.79, "onset_above_band_gap_eV": 0.09, "onset_of_direct_absorption_at_10_per_μm_eV": 3.95, "direct_absorption_at_589_nm_per_μm": 0, "efficiency_of_an_ideal_solar_cell_0.5_μm_thick_by_direct_absorption_percent": 0.3}, "ground_state": {"method": "r²SCAN+U", "program": "dft", "energy_above_hull_meV_per_atom": 47, "magnetic_order": "antiferromagnetic"}, "notes_on_the_results": {"notes": ["Every transition is moved up by 1.20 eV, which makes the least direct gap 3.79 eV, as in HSE06. The band gap in HSE06 is 3.70 eV, and without phonons nothing is absorbed between the two.", "The transition across r²SCAN+U's least direct gap, at a point near k = (0.68, 0, −0.3), is weak: its Kane energy 2|p|²/m is 0.19 eV, as a mean over polarisations. The first transition at that point whose mean Kane energy is 1 eV or more lies 2.67 eV higher.", "Some polarisation reaches 1 per μm at 3.79 eV, and at 3.90 eV all of them do, a spread of 0.11 eV. The first polarisation lies at 53° from c and the last at 35° from a, 89° apart.", "Up to 11 eV, the mean ε₂, smoothed by 0.1 eV, has peaks of 6.6 at 4.8 eV, 7.0 at 7.4 eV, 1.4 at 8.9 eV and 1.4 at 9.9 eV.", "The remaining notes are on the crystal's structure and ground state.", "The crystal lies 47 meV per atom above another structure of this formula, one from Alexandria in space group C2/m too but with its atoms arranged differently."]}, "run_times": {"this_property": ["HSE06 single point with band energies (12 atoms, 4×4×4 k-mesh, bands at 3 k-points, spin-polarised): 27 s on 16 vCPUs (Intel Xeon).", "r²SCAN+U single point with independent-particle optics (12 atoms, 7×7×7 k-mesh, 88 bands, k·p interpolation between the k-points, spin-polarised): 58 s on 16 vCPUs (Intel Xeon).", "r²SCAN+U single point with independent-particle optics (12 atoms, 7×7×7 k-mesh, 1 k-point for the optics, 28 empty bands, spin-polarised): 38 s on 16 vCPUs (Intel Xeon).", "Together these used 33 vCPU-minutes."]}}